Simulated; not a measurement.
{"formula": "Mg4B6O12S", "space_group": "I-43m", "property": "refractive index and optical absorption", "method": {"name": "r²SCAN by independent particles, moved to HSE06's gap, without excitons, local fields, phonons or spin–orbit coupling", "program": "dft", "known_error": "In our tests on 54 crystals with direct gaps over 1.2 eV, it missed the refractive index measured below the gap by 3% on average, while Abbe numbers were about a quarter too high, and absorption near the edge was often only half the measured."}, "notes": ["The onsets share the error of HSE06's gap. In our tests on 19 crystals other than halides to which it gave over 6 eV, HSE06 missed the measured gap, mostly an edge of absorption, by 0.65 eV on average, and was usually too narrow.", "The remaining notes are on the crystal's structure and ground state.", "The gap in r²SCAN is typically 20 to 30% too narrow, by our tests."], "structure": {"cell": {"a": 7.682}, "sites": [["Mg", "8c", 0.1803, 0.1803, 0.1803], ["B", "12d", 0.25, 0.5, 0], ["O", "24g", 0.1451, 0.1451, 0.4303], ["S", "2a", 0, 0, 0]], "relaxed_in": "r²SCAN", "starting_structure": "a guess, made by putting other elements into another crystal's structure, and relaxing or resizing it with learned potentials"}, "values": {"refractive_index_at_long_wavelengths": 1.67, "electronic_permittivity": 2.8, "refractive_index_at_589_nm": 1.69, "abbe_number": 68, "onset_of_direct_absorption_at_1_per_μm_eV": 7.31, "onset_above_band_gap_eV": 0.02, "onset_of_direct_absorption_at_10_per_μm_eV": 8.01, "direct_absorption_at_589_nm_per_μm": 0, "efficiency_of_an_ideal_solar_cell_0.5_μm_thick_by_direct_absorption_percent": 0.0}, "ground_state": {"method": "r²SCAN", "program": "dft", "energy_above_hull_meV_per_atom": 0, "magnetic_order": "none"}, "notes_on_the_results": {"notes": ["Every transition is moved up by 0.85 eV, which makes the least direct gap 7.29 eV, as in HSE06. That is also its band gap.", "The transition across r²SCAN's least direct gap, at Γ, is allowed: its Kane energy 2|p|²/m is 5.41 eV, as a mean over polarisations. That is summed over the 3 transitions within about 0.03 eV of the lowest.", "Up to 14 eV, the mean ε₂, smoothed, has peaks of 2.0 at 8.8 eV, 7.2 at 9.9 eV and 1.8 at 11.2 eV."]}, "run_times": {"this_property": ["HSE06 single point with band energies (23 atoms, 3×3×3 k-mesh, bands at 3 k-points): 22 s on 16 vCPUs (AMD EPYC).", "r²SCAN single point with independent-particle optics, 2 runs (23 atoms, 5×5×5 k-mesh): 18 s (1 k-point for the optics, 41 empty bands) and 1.7 min (59 empty bands) on 4 vCPUs (AMD EPYC).", "Together these used 14 vCPU-minutes."]}}